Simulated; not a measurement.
{"what": "Modifying a surface, as before an etch: added HBr, on bare Cu₂O(111)", "coverage": "12 HBr molecules in the cell, which is 9.7 per nm², or 3 for each (1×1) cell of the unreconstructed face", "series": "The coverage changes, through 1, 3, 6, 9 and 12 in the cell.", "method": "Plane-wave PAW DFT in our DFT code, with a smooth cutoff centred on 570 eV, a Γ-centred 2×2 mesh, a dipole correction, and Gaussian smearing of 0.02 eV, extrapolated to zero. Slabs and gases were relaxed in r²SCAN+rVV10. RPBE, rev-vdW-DF2 and HSE06 are single points on the r²SCAN+rVV10 structures and lattice, and of those only rev-vdW-DF2 has dispersion. The cell keeps the untreated lattice, so a modified layer can be strained. Energies have no zero-point, thermal or spin–orbit terms, and none is a barrier. Each slab's energy had a search for lower electronic states, spin-polarised ones included (a lighter one in HSE06). Each gas is the lowest of a few shapes, in each functional's own lowest spin, which needn't be the measured ground state.", "starting_surface": "Cu₆₄O₃₂, over 124.0 Å². The slab was cut from the bulk crystal, with 4 trilayers, of which the lowest 2 are held. Its back is bare and relaxed. This is the stoichiometric face, whose singly bonded Cu have sunk sideways, 1.6 Å from their sites, and move easily. A face without them may be more stable, and wasn't tried.", "search": "Basin hopping with short anneals, on the learned potentials PET-MAD-XS and PET-MAD-S (1.6), which have no spin, tried 16,583 structures, with the added atoms on the surface, in its bonds and beneath it. From the lowest, 400 more were tried on another learned potential. The lowest structures at a neighbouring coverage (after a further search) and with other added elements were also tried here, first on a learned potential. The structure shown was missed by this coverage's own search, and made from the lowest with another element in the added one's place. The surface's own atoms could move, but none was added or lost. A structure didn't count if a molecule had come off (but for a hydride that hydrogen bonds hold), if two like added atoms had bonded, if one lay among the held atoms, or if it stood over 6 Å above the starting top. DFT calculated 21 of them and relaxed 11, with PET-MAD-S choosing the optimiser's steps. The lowest in this cell needn't be the real surface's form, nor one that it can reach.", "known_errors": "This surface's values haven't been checked against measurements. On elemental metals, r²SCAN+rVV10 overbound 14 measured adatoms by a mean 12% of their bonds (0.41 eV), and RPBE erred by 5%. Against nine measured enthalpies of reactions among main-group gases, the bare electronic energies were off by a mean 2% (0.16 eV) in r²SCAN+rVV10, 8% in RPBE, 5% in rev-vdW-DF2 and 2% in HSE06. Against four of tungsten's fluorides, which also lack spin–orbit coupling, r²SCAN+rVV10 overbound by a mean 7% (0.9 eV). Removal energies haven't been checked against measurements, and aren't etch rates. They can jump by several eV between coverages, with how well the hole heals. Of about 1,600 whose remaining atoms another calculation also reached, a fifth were over 10% lower with the rest in its lowest known form. RPBE's removal energies can be far below the others'. In one test each on Si, TiN and HfO₂, relaxing the slabs in RPBE at its own volume raised them by 1, 5 and 19% (up to 0.65 eV), which closed under a fifth of that difference. A second search, twice as hard and from another seed, ended over 0.05 eV a cell above or below the first in 3 of 78 plain overlayers, and in 33 of 76 rebuilt layers. Those 33 differed by a median 3% of the mean reaction energy (0.04 eV), and four by over 10%. On the same structures and one k-point, VASP differed from our DFT code by a mean 0.7% in both 173 reaction energies (0.01 eV) and 100 removal energies (0.03 eV). Lower structures can still have been missed. A rebuilt layer's shift of levels depends on the structure that its search ended in, which all the methods share. In 76 such layers a second search moved it by a mean 22% (0.24 eV) in r²SCAN+rVV10, and by up to 2 eV, with a change of sign. It moved 78 plain overlayers' shifts by a mean 4%, and seven of those by 0.05 to 0.5 eV. ", "lowest_structure_in_r²SCAN+rVV10": "Back bonds broken in the cell: 35. Added atoms that lie beneath a neighbour, other than H on N, O or a halogen: 5. Atoms other than H, N, O, S and halogens that lie over 1.2 Å from the starting places that they best match: 10 Cu (up to 5.1 Å; 8 lifted by over 1.5 Å, and at most 4.7). With so many moved, another matching of the atoms could give far fewer broken and new bonds. Still whole: 0 of the 12 HBr. New bonds among the surface's own atoms: 11 Cu–Cu and 2 Cu–O. Formed, and still on the surface: 4 H₂O (4 bonded to an atom of the surface).", "reaction_energies_eV (negative is downhill)": [{"reaction": "HBr(g) → HBr(surface, split or whole)", "mean_from_the_starting_surface": {"r²SCAN+rVV10": -1.6, "RPBE": -1.05, "rev-vdW-DF2": -1.45, "HSE06": -1.55}, "methods_on_its_sign": "they agree", "mean_from_9_to_12_in_the_cell": {"r²SCAN+rVV10": -1.17, "RPBE": -0.99, "rev-vdW-DF2": -1.14, "HSE06": -1.34}}], "taking_off_an_atom": {"about": "The energy to take one atom of the surface into the gas, alone or with ligands from within 5 Å. PET-MAD-S ranked up to 12 unlike atoms that have enough within that reach, mostly with only their own and the nearest others, and DFT relaxed what the easiest of those left behind. That had no further search, so each value is an upper bound on its reaction's energy in this cell. A lone atom was taken from a modified site. Bonds and moves are net changes, since a like atom can drop into the hole. Only these products were tried.", "from_this_surface": [{"leaves_as": "CuBr(g)", "its_unpaired_electrons_in_r²SCAN+rVV10": 0, "energy_eV": {"r²SCAN+rVV10": 2.84, "RPBE": 1.62, "rev-vdW-DF2": 2.39, "HSE06": 2.12}, "methods_on_the_sign": "they agree", "bonds_cut": {"Cu–Cu": 1, "Cu–Br": 2}, "net_bonds_gained_by_the_rest": {"Cu–Br": -1}, "its_ligands": "It had 1 of its 1 ligand already.", "atoms_tried": 8, "largest_move_of_the_rest_Å": 0.79}, {"leaves_as": "H₂O(g)", "its_unpaired_electrons_in_r²SCAN+rVV10": 0, "energy_eV": {"r²SCAN+rVV10": 0.8, "RPBE": 0.13, "rev-vdW-DF2": 0.68, "HSE06": 0.49}, "methods_on_the_sign": "they agree", "bonds_cut": {"Cu–O": 1}, "net_bonds_gained_by_the_rest": {"Cu–Br": -1}, "its_ligands": "It had 2 of its 2 ligands already.", "atoms_tried": 2, "largest_move_of_the_rest_Å": 0.68}]}, "the_modified_layer": {"about": "All in r²SCAN+rVV10, as means over each group. For the surface's own atoms, two numbers are the values before and after the modification. Bonds are judged by distance. A back bond joins two of the starting surface's atoms, other than H and terminal groups, and counts as broken once it's 25% longer or another atom has gone into it. ICOHP (more negative for a stronger covalent bond, and not a bond energy) and the bond order ICOBI come from our DFT code's own, still provisional projection, and compare only between bonds of the same elements. Bader's charges are left out where their basins are in doubt. Löwdin's depend on the projection, and show only trends.", "added_atoms": [{"atoms": "5 Br, bonded to 2 Cu", "height_over_those_Å": 1.17, "Bader_charge_e": -0.48, "Löwdin_charge_e": -0.42, "Br–Cu": {"length_Å": 2.333, "range_Å": [2.25, 2.46], "ICOHP_eV": -2.03, "ICOBI": 0.34}}, {"atoms": "3 Br, bonded to 2 Cu, with at least one of those over 0.6 Å above it", "height_over_those_Å": -0.64, "Bader_charge_e": -0.59, "Löwdin_charge_e": -0.51, "Br–Cu": {"length_Å": 2.514, "range_Å": [2.37, 2.86], "ICOHP_eV": -1.28, "ICOBI": 0.2}}, {"atoms": "2 Br, bonded to 3 Cu, with at least one of those over 0.6 Å above it", "height_over_those_Å": -1.04, "Bader_charge_e": -0.48, "Löwdin_charge_e": -0.39, "Br–Cu": {"length_Å": 2.449, "range_Å": [2.24, 2.62], "ICOHP_eV": -1.53, "ICOBI": 0.24}}, {"atoms": "2 Br, bonded to 3 Cu", "height_over_those_Å": 0.76, "Bader_charge_e": -0.52, "Löwdin_charge_e": -0.45, "Br–Cu": {"length_Å": 2.462, "range_Å": [2.28, 2.67], "ICOHP_eV": -1.47, "ICOBI": 0.23}}, {"atoms": "12 H, bonded to 1 O", "height_over_those_Å": 0.64, "Bader_charge_e": 0.62, "Löwdin_charge_e": 0.39, "H–O": {"length_Å": 0.985, "range_Å": [0.97, 1.02], "ICOHP_eV": -8.92, "ICOBI": 0.72}}], "lowest_and_highest_added_atom_over_the_starting_top_Å": [-1.44, 4.49], "mean_distance_to_the_nearest_like_added_atom_Å": {"H": 1.89, "Br": 3.73}, "the_surface's_atoms": [{"atoms": "5 Cu, bonded to 1 Br of the added atoms", "rise_Å": 0.09, "Bader_charge_e": [0.51, 0.51], "change_of_Löwdin_charge_e": -0.02, "back_bonds_an_atom": {"before": 4.4, "kept": 3.0, "broken": 1.4, "new": {"Cu": 1.6}}, "kept_back_bonds": {"to": "Cu, O", "length_Å": [2.334, 2.423], "ICOHP_eV": [-1.51, -1.34], "ICOBI": [0.218, 0.174]}}, {"atoms": "2 lifted Cu, bonded to 2 Br of the added atoms", "rise_Å": 4.67, "Bader_charge_e": [0.47, 0.46], "change_of_Löwdin_charge_e": -0.02, "back_bonds_an_atom": {"before": 4.5, "kept": 0.5, "broken": 4.0, "new": {"Cu": 1.5}}, "kept_back_bonds": {"to": "Cu", "length_Å": [2.519, 2.498], "ICOHP_eV": [-1.0, -0.76], "ICOBI": [0.194, 0.144]}}, {"atoms": "5 lifted Cu, bonded to 3 Br of the added atoms", "rise_Å": 2.75, "Bader_charge_e": [0.58, 0.5], "change_of_Löwdin_charge_e": -0.05, "back_bonds_an_atom": {"before": 4.4, "kept": 0.2, "broken": 4.2, "new": {"Cu": 1.6, "O": 0.4}}, "kept_back_bonds": {"to": "Cu", "length_Å": [2.519, 2.498], "ICOHP_eV": [-1.0, -0.76], "ICOBI": [0.194, 0.144]}}, {"atoms": "1 lifted Cu, bonded to 4 Br of the added atoms", "rise_Å": 1.88, "Bader_charge_e": [0.63, 0.5], "change_of_Löwdin_charge_e": -0.06, "back_bonds_an_atom": {"before": 5.0, "kept": 0.0, "broken": 5.0, "new": {"Cu": 1.0}}}, {"atoms": "4 O, bonded to 1 H of the added atoms", "rise_Å": -0.18, "Bader_charge_e": [-1.11, -1.21], "change_of_Löwdin_charge_e": 0.17, "back_bonds_an_atom": {"before": 3.5, "kept": 2.5, "broken": 1.0}, "kept_back_bonds": {"to": "Cu", "length_Å": [1.837, 1.885], "ICOHP_eV": [-2.93, -2.49], "ICOBI": [0.371, 0.3]}}, {"atoms": "2 O, bonded to 2 H of the added atoms", "rise_Å": -0.02, "Bader_charge_e": [-1.14, -1.26], "change_of_Löwdin_charge_e": 0.29, "back_bonds_an_atom": {"before": 4.0, "kept": 1.0, "broken": 3.0}, "kept_back_bonds": {"to": "Cu", "length_Å": [1.868, 1.848], "ICOHP_eV": [-2.63, -2.78], "ICOBI": [0.327, 0.317]}}, {"atoms": "2 lifted O, bonded to 2 H of the added atoms", "rise_Å": 2.49, "Bader_charge_e": [-1.08, -1.2], "change_of_Löwdin_charge_e": 0.3, "back_bonds_an_atom": {"before": 3.0, "kept": 0.0, "broken": 3.0, "new": {"Cu": 1.0}}}], "broken_back_bonds_in_the_cell": 35}, "levels_eV": {"about": "The edges are the highest filled and lowest empty levels on the mesh, from the vacuum over the top face. The whole slab's are often states of its untreated back, so the upper half's take only levels with a third or more of their weight above about the starting slab's middle, and can jump by 1 eV or more as a level crosses that share. They are a thin slab's, which may be surface states, and aren't the bulk's ionisation energy or electron affinity.", "edges": {"r²SCAN+rVV10": {"before": {"whole_slab": [-5.18, -4.31], "upper_half": [-5.18, -4.31]}, "after": {"whole_slab": [-5.35, -4.78], "upper_half": [-5.35, -4.19]}}, "HSE06": {"before": {"whole_slab": [-5.82, -3.77], "upper_half": [-5.82, -3.77]}, "after": {"whole_slab": [-6.26, -4.52], "upper_half": [-6.26, -3.89]}}}, "rise_of_the_vacuum_level_over_the_held_atoms'_potential": {"r²SCAN+rVV10": 0.55, "RPBE": 0.6, "rev-vdW-DF2": 0.48, "HSE06": 0.83}}, "other_structures": {"others_that_r²SCAN+rVV10_relaxed_to_within_0.01_to_0.2_eV_a_cell": 0, "some_with_other_sites_or_bonds (which needn't be the next lowest)": [{"r²SCAN+rVV10_energy_above_this_one_eV_a_cell": 0.82, "added_atoms": "11 H bonded to 1 O; 4 Br bonded to 2 Cu, with at least one of those over 0.6 Å above it; 3 Br bonded to 3 Cu; 2 Br bonded to 2 Cu; 1 Br bonded to 1 Cu; 1 Br bonded to 1 H; 1 Br bonded to 3 Cu, with at least one of those over 0.6 Å above it; 1 H bonded to 1 Br. Broken bonds of the surface's own: 31. New ones: 14."}, {"r²SCAN+rVV10_energy_above_this_one_eV_a_cell": 1.26, "added_atoms": "12 H bonded to 1 O; 3 Br bonded to 1 Cu; 3 Br bonded to 2 Cu, with at least one of those over 0.6 Å above it; 2 Br bonded to 2 Cu; 2 Br bonded to 3 Cu; 2 Br bonded to 3 Cu, with at least one of those over 0.6 Å above it. Broken bonds of the surface's own: 32. New ones: 13."}]}, "structure": {"about": "Relaxed in r²SCAN+rVV10, in Cartesian Å, and without its 48 deepest atoms.", "cell": [[11.965, 0.0, 0.0], [-5.982, 10.362, 0.0], [0.0, 0.0, 28.0]], "added": ["Br 8.56 5.52 15.07", "Br 5.61 0.16 14.88", "Br 0.39 3.20 14.32", "Br 3.52 8.50 13.81", "H 6.84 4.04 13.48", "H -2.03 9.13 13.48", "H -3.54 8.78 13.47", "H 5.34 3.72 13.37", "Br 0.13 7.23 12.55", "Br 9.04 1.77 12.55", "Br 3.12 4.99 12.16", "Br 0.46 0.01 12.14", "Br 8.25 5.80 11.33", "Br 5.24 0.66 11.21", "H -2.84 8.78 11.16", "H 6.12 3.63 11.15", "Br -0.62 4.25 10.24", "Br 2.23 9.27 10.24", "H -0.30 7.29 10.19", "H 8.59 2.00 10.18", "H -1.62 8.13 9.75", "H 7.35 2.94 9.74", "H 8.72 5.58 9.14", "H 5.69 0.42 9.13"], "others": ["Cu -1.56 4.33 14.55", "Cu 1.46 9.46 14.06", "Cu -2.10 6.41 13.18", "O -2.69 8.53 13.09", "Cu 6.73 1.28 13.05", "O 6.20 3.46 13.03", "Cu 0.07 4.86 12.69", "Cu -2.29 4.05 12.18", "Cu 4.14 9.83 11.74", "Cu 2.84 7.35 11.72", "O -2.91 8.81 10.18", "O 6.05 3.66 10.17", "Cu 0.04 0.11 9.93", "Cu 3.09 5.39 9.93", "Cu 4.37 2.94 9.72", "Cu 4.16 8.22 9.71", "Cu 2.80 0.24 9.71", "Cu -4.60 8.16 9.69", "Cu 5.78 5.45 9.69", "Cu 1.16 3.03 9.63", "O 5.74 7.28 9.49", "O 2.73 2.09 9.49", "O 8.22 2.52 9.44", "O -0.75 7.70 9.43", "O 8.73 5.57 8.15", "O 5.72 0.40 8.13", "O 11.66 0.42 8.13", "O 2.71 5.62 8.12", "Cu 2.77 2.09 7.66", "Cu 5.78 7.28 7.66", "Cu 8.55 2.23 7.64", "Cu -0.42 7.41 7.64", "Cu -4.76 9.91 7.49", "Cu 4.22 4.73 7.48", "Cu -0.21 2.13 7.43", "Cu 1.27 4.69 7.41", "Cu -3.31 7.31 7.40", "Cu 2.78 7.32 7.40", "Cu 4.25 9.87 7.40", "Cu 5.66 2.14 7.39", "Cu 7.18 4.77 7.39", "Cu -1.80 9.95 7.38", "Cu -1.74 4.73 7.38", "Cu 1.23 9.92 7.36", "O -0.25 3.85 6.74", "O 2.73 9.04 6.73", "O 5.70 3.87 6.73", "O -3.28 9.04 6.73"]}, "second_code": {"method": "r²SCAN+rVV10 single points on the same structures, in our DFT code and in VASP (600 eV), in eV. Both use one k-point, so they compare the codes and aren't converged values.", "HBr(g) → HBr(surface, split or whole)": {"our DFT code": -1.6, "VASP": -1.6}, "taking off H₂O(g)": {"our DFT code": 0.8, "VASP": 0.8}}, "run_times": ["r²SCAN+rVV10 relaxation of the starting surface in our DFT code, with other functionals' single points (96 atoms): 4,288 s on 16 vCPUs (Intel Xeon).", "r²SCAN+rVV10 relaxations of a gas in our DFT code, with other functionals' single points, 3 runs (2 to 3 atoms): 320 to 800 s each on 8 vCPUs (AMD EPYC, Intel Xeon).", "relaxations with the treatment undone, on the learned potential PET-MAD-S (1.6): 45 s on 16 vCPUs (AMD EPYC 9755).", "HSE06 single points in our DFT code, from r²SCAN+rVV10's states (96 atoms): 1,711 s on 32 vCPUs (AMD EPYC).", "basin hopping on the learned potentials PET-MAD-XS and PET-MAD-S (1.6), 3 runs (120 atoms): 3,424 to 4,111 s each on 16 vCPUs (AMD EPYC, Intel Xeon).", "relaxations with a learned potential, and not DFT, 5 runs (120 atoms): 3 to 49 s each on one shared H100.", "r²SCAN+rVV10 relaxations of a coverage's candidates in our DFT code, with other functionals' single points, 2 runs (120 atoms): 3,626 to 8,897 s each on 16 vCPUs (AMD EPYC, AMD EPYC 9755).", "r²SCAN+rVV10 relaxations of the surfaces that products leave behind, in our DFT code, with other functionals' single points (118 atoms): 8,556 s on 16 vCPUs (Intel Xeon 6975P-C).", "HSE06 single points in our DFT code, from r²SCAN+rVV10's states (120 atoms): 174 s on one H100.", "single point with r²SCAN+rVV10 in our DFT code, 3 runs (96 to 120 atoms): 233 to 348 s each on 16 vCPUs (AMD EPYC 9755)."]}